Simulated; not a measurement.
{"formula": "YMg2Ga2", "space_group": "I4/mmm", "property": "relaxed structure and formation energy", "method": {"name": "r²SCAN", "program": "dft", "known_error": "On alloys and other crystals with few anions or none in our tests, it missed measured formation enthalpies by 0.05 eV per atom and volumes by 1.5% on average. Its competing phases and elements may have used any of our builds. Put on one zero, their energies agreed within 0.13 meV per atom in nine of ten, but about one magnetic run in fifty ended in another state."}, "notes": ["A learned potential took the relaxation's first steps, and DFT finished it. No distortion of lower symmetry was looked for, except any that an order of spins or orbitals brings, so the crystal may be unstable against one.", "The hull is built from a list of measured and predicted phases of these elements, in the same method. Most of those were relaxed by a learned potential and then loosely by DFT, which in a few left the potential's cell as it was.", "In our tests the cohesive energies of 22 transition metals missed by 0.4 eV per atom on average, and a compound carries its elements' errors in proportion.", "The states at the Fermi level are averaged over about 0.1 eV.", "The formation energy is relative to hcp Y (ferromagnetic in r²SCAN, unlike the real metal; the moments lower that metal by about 40 meV per Y atom), hcp Mg and α-Ga.", "Our list of phases has no other structure of this formula, so none was compared."], "values": {"formation_energy_eV_per_atom": -0.449, "energy_above_hull_meV_per_atom": 15, "cohesive_energy_eV_per_atom": 3.09, "band_gap_eV": 0.0, "states_at_fermi_level_per_eV_per_atom": 0.31, "unenhanced_sommerfeld_coefficient_mJ_per_K2_per_mol_of_atoms": 0.73, "density_g_per_cm3": 4.35, "volume_Å3_per_atom": 21.15, "magnetic_order": "none", "dimensions_of_bonding": 3, "is_polar": false, "nearest_neighbours_Å": {"Ga–Ga": 2.4, "Mg–Ga": 2.74, "Y–Ga": 3.24}, "neighbours": {"Y": "8 Ga at 3.24 Å and 8 Mg at 3.62 Å", "Mg": "4 Ga at 2.74 Å, 4 Mg at 3.01 Å and 4 Y at 3.62 Å [distorted cuboctahedron]", "Ga": "1 Ga at 2.40 Å, 4 Mg at 2.74 Å and 4 Y at 3.24 Å"}, "lowest_mixture_of_other_formulas": [{"formula": "YGa2", "space_group": "P6/mmm", "share_of_atoms": 0.6, "formation_energy_eV_per_atom": -0.773, "structure_is_from": "the Materials Project"}, {"formula": "Mg", "share_of_atoms": 0.4}], "energy_above_that_mixture_meV_per_atom": 15}, "structure": {"cell": {"a": 4.25, "c": 11.709}, "sites": [["Y", "2a", 0, 0, 0], ["Mg", "4d", 0, 0.5, 0.25], ["Ga", "4e", 0, 0, 0.3973]], "relaxed_in": "r²SCAN", "before_relaxation": {"source": "a calculated one from the Alexandria database", "space_group": "I4/mmm", "cell": {"a": 4.273, "c": 11.785}, "sites": [["Y", "2a", 0, 0, 0], ["Mg", "4d", 0, 0.5, 0.25], ["Ga", "4e", 0, 0, 0.3968]]}}, "notes_on_the_results": {"notes": ["The relaxed crystal is itself among the listed phases, one from Alexandria.", "No lower state came from starting with parallel or opposed spins."]}, "run_times": {"relaxation_and_ground_state": ["The learned potential PET-MAD, first guess at the structure, which DFT may not use (5 atoms): 14 s on 4 vCPUs (Intel Xeon).", "r²SCAN single point, 7 runs: from 4 s (5 atoms, 288 k-points, light settings) to 10 s (10 atoms, 144 k-points, spin-polarised, light settings) on 4 vCPUs (AMD EPYC), summing to 49 s.", "r²SCAN single point (10 atoms, 144 k-points, spin-polarised, light settings): 9 s on 16 vCPUs (AMD EPYC).", "r²SCAN relaxation (5 atoms, 400 k-points, 5 steps): 7 s on 4 vCPUs (AMD EPYC).", "r²SCAN single point with band energies (5 atoms, 400 k-points, bands at 184 k-points): 10 s on 4 vCPUs (AMD EPYC).", "Together these used 7.7 vCPU-minutes."]}}